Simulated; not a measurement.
{"formula": "NaGaO2", "space_group": "Pbca", "property": "electric field gradients and quadrupole couplings", "method": {"name": "r²SCAN", "program": "dft", "known_error": "In our tests on 74 crystals, 83 quadrupole couplings of various elements lay typically 10% from the measured ones, and within 25% four times in five, though small ones can be far off."}, "notes": ["The gradients are for atoms at rest. Vzz is the tensor's principal value of largest size. A coupling is the size of eQVzz/h, for the isotope's tabulated quadrupole moment Q (Stone, IAEA, INDC(NDS)-0833, 2021). A site's number counts its element's sites in the structure's order.", "The remaining notes are on the crystal's structure and ground state.", "A real form can lie above another if it is made at high pressure or temperature. DFT can also misrank two forms, as r²SCAN puts rutile above anatase, and hcp Co above bcc.", "The gap in r²SCAN is typically 20 to 30% too narrow, by our tests."], "caution": "Some of these results are doubtful; see the notes after them.", "structure": {"cell": {"a": 5.292, "b": 10.571, "c": 14.807}, "sites": [["Na", "8c", 0.185, 0.2266, 0.1898], ["Na", "8c", 0.2217, 0.0151, 0.0628], ["Ga", "8c", 0.1929, 0.2224, 0.4379], ["Ga", "8c", 0.197, 0.5246, 0.8128], ["O", "8c", 0.1357, 0.5205, 0.2087], ["O", "8c", 0.1532, 0.7291, 0.044], ["O", "8c", 0.2088, 0.5559, 0.4179], ["O", "8c", 0.2258, 0.6964, 0.8317]], "relaxed_in": "r²SCAN", "starting_structure": "a measured one from the Crystallography Open Database"}, "values": {"sites": {"Na1": {"Vzz_1e21_V_per_m2": 1.74, "asymmetry": 0.3, "isotope": "23Na", "quadrupole_coupling_size_MHz": 4.38, "highest_NQR_line_MHz": 2.22}, "Na2": {"Vzz_1e21_V_per_m2": -1.64, "asymmetry": 0.33, "isotope": "23Na", "quadrupole_coupling_size_MHz": 4.13, "highest_NQR_line_MHz": 2.1}, "Ga1": {"Vzz_1e21_V_per_m2": -2.11, "asymmetry": 0.94, "Vzz_axis": "at 25° to its shortest bond (to O)", "isotope": "69Ga", "quadrupole_coupling_size_MHz": 8.71, "highest_NQR_line_MHz": 4.95}, "Ga2": {"Vzz_1e21_V_per_m2": -2.02, "asymmetry": 0.99, "isotope": "69Ga", "quadrupole_coupling_size_MHz": 8.34, "highest_NQR_line_MHz": 4.8}, "O1": {"Vzz_1e21_V_per_m2": 6.6, "asymmetry": 0.56, "isotope": "17O", "quadrupole_coupling_size_MHz": 4.09, "highest_NQR_line_MHz": 1.16}, "O2": {"Vzz_1e21_V_per_m2": 7.32, "asymmetry": 0.5, "isotope": "17O", "quadrupole_coupling_size_MHz": 4.53, "highest_NQR_line_MHz": 1.3}, "O3": {"Vzz_1e21_V_per_m2": 6.67, "asymmetry": 0.6, "isotope": "17O", "quadrupole_coupling_size_MHz": 4.13, "highest_NQR_line_MHz": 1.17}, "O4": {"Vzz_1e21_V_per_m2": 7.42, "asymmetry": 0.52, "isotope": "17O", "quadrupole_coupling_size_MHz": 4.59, "highest_NQR_line_MHz": 1.31}}}, "ground_state": {"method": "r²SCAN", "program": "dft", "energy_above_hull_meV_per_atom": 8, "magnetic_order": "none"}, "notes_on_the_results": {"notes": ["By Löwdin's projections, Ga1's p orbital along the axis of Vzz holds 0.44 electrons, and the two across it 0.44 each on average; Ga2's p orbital along the axis of Vzz holds 0.44 electrons, and the two across it 0.44 each on average. These counts move charge from anions to cations, so they compare only between sites with like neighbours, and to about 0.03 electron. In our tests an imbalance of under 0.2 electron followed the gradient poorly.", "Where the asymmetry is near 1, Vzz's sign and axis say little.", "The remaining notes are on the crystal's structure and ground state.", "The crystal lies 8 meV per atom above another structure of this formula, a measured one (COD 1535667) in space group Pna2_1."]}, "run_times": {"this_property": ["r²SCAN single point with electric field gradients (64 atoms, 48 k-points): 35 s on 16 vCPUs (Intel Xeon).", "r²SCAN single point (64 atoms, 48 k-points): 69 s on 16 vCPUs (Intel Xeon).", "Together these used 28 vCPU-minutes."]}}